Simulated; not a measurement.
{"formula": "Hf6MoSb2", "space_group": "P-62m", "property": "Mössbauer parameters", "of": {"nucleus": "121Sb"}, "method": {"name": "r²SCAN", "program": "dft", "known_error": "In our tests its isomer shifts missed 16 measured ones by 0.5 mm/s on average, and its quadrupole couplings missed 83 measured ones of various elements, three of them Sb's, by 10% in the median."}, "notes": ["The parameters are for atoms at rest. Velocities are for the γ ray of 37.13 keV. The coupling is eQVzz, for the ground level's tabulated quadrupole moment Q of −543 mb (Stone, IAEA, INDC(NDS)-0833, 2021).", "The isomer shift is against InSb, from the density at the nucleus by a straight line that is fitted to the measured shifts of 16 sites. In our tests that line put InSb itself at +0.47 mm/s, and not at zero. How well it ranks similar crystals hasn't been tested.", "Spin–orbit coupling is left out, which can move the gradients at and beside Hf and Sb. In our tests it moved some heavy elements' by next to nothing, and Bi's in Bi₂Se₃ by over half."], "structure": {"cell": {"a": 7.777, "c": 3.663}, "sites": [["Hf", "3f", 0.3979, 0, 0], ["Hf", "3g", 0.7506, 0, 0.5], ["Mo", "1a", 0, 0, 0], ["Sb", "2d", "1/3", "2/3", 0.5]], "relaxed_in": "r²SCAN", "starting_structure": "a calculated one from the Open Quantum Materials Database"}, "values": {"sites": {"Sb": {"isomer_shift_mm_per_s": 2.33, "quadrupole_coupling_mm_per_s": 0.63, "Vzz_1e21_V_per_m2": -1.43, "asymmetry": 0, "Vzz_axis": "along c"}}}, "ground_state": {"method": "r²SCAN", "program": "dft", "energy_above_hull_meV_per_atom": 43, "magnetic_order": "none"}, "notes_on_the_results": {"notes": ["By Löwdin's projections, Sb's valence shell holds 1.43 s and 3.72 p electrons, of which the p orbital along the axis of Vzz holds 1.23 electrons, and the two across it 1.24 each on average. These counts move charge from anions to cations, so they compare only between sites with like neighbours, and to about 0.03 electron. In our tests an imbalance of under 0.2 electron followed the gradient poorly. In a few test crystals an s electron was worth about −19 mm/s of shift, and a p electron +1."]}, "run_times": {"this_property": ["r²SCAN single point with electric field gradients (9 atoms, 2,662 k-points): 65 s on 16 vCPUs (Intel Xeon).", "r²SCAN single point with electric field gradients (9 atoms, 1,088 k-points): 1.7 min on 4 vCPUs (Intel Xeon).", "r²SCAN single point (9 atoms, 686 k-points): 92 s on 4 vCPUs (Intel Xeon).", "Together these used 30 vCPU-minutes."]}}